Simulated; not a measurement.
{"formula": "YPd2Sb", "space_group": "Fm-3m", "property": "orbital make-up of the electronic states", "method": {"name": "r²SCAN, with Löwdin's projections of the states", "program": "our DFT code", "known_error": "In our tests on 61 crystals, our DFT code and VASP agreed within 0.05 eV on a centre and 1 point on a share nine times in ten, but another choice of orbitals often changes a share by 10 to 60% of itself, and typically moves a centre by 0.1 eV, or by 0.3 for an early metal's d and 0.7 for a metal's p."}, "notes": ["Our DFT code projects the states on free atoms' orbitals, made orthogonal by Löwdin's method, and our own script averages over energy, so counts and shares are approximate.", "A shell's centre is the mean energy of the middle 80% of its filled states, over all its element's atoms, and its marks are the means around their 10% and 90% points. Its count includes its share of the bonds, so a formally empty shell has one too.", "Energies are from the Fermi level, and states are counted down to −12 eV, or −17 for Y 4d, Sb 5s and Sb 5p. A shell may have gaps between its marks, so its centre is a mean and needn't be a level. Weight in a distant band can pull a mark far out, and the centre too.", "Densities of states are of both spins, and are converged to about 5%, except beside narrow peaks and in dips. Those at the Fermi level are averaged over about 0.1 eV, so beside a steep edge they take in its tail.", "The rest of the states lies in shells that aren't named, such as most elements' outer s, or in no orbital, as between the atoms. Most metals' empty p shells aren't projected on, so their neighbours' counts and shares take in part of that weight.", "The d shell of Y is wide enough to take in part of the neighbours' states, so its weight in the filled states and at the Fermi level can be too high.", "These states are calculated without spin–orbit coupling, which would split Sb 5p."], "values": {"filled_shells": {"Y 4d": {"electrons_per_atom": 2.1, "centre_eV": -3.19, "lower_mark_eV": -7.1, "upper_mark_eV": -0.6}, "Pd 4d": {"electrons_per_atom": 9.4, "centre_eV": -3.28, "lower_mark_eV": -4.7, "upper_mark_eV": -1.8}, "Sb 5s": {"electrons_per_atom": 1.5, "centre_eV": -10.21, "lower_mark_eV": -10.9, "upper_mark_eV": -4.7}, "Sb 5p": {"electrons_per_atom": 3.6, "centre_eV": -3.81, "lower_mark_eV": -5.8, "upper_mark_eV": -0.8}}, "states_at_the_fermi_level_per_eV_per_atom": 0.29, "mean_states_per_eV_per_atom_in_ranges_from_the_fermi_level": {"−1.5 to 0 eV": 0.59, "−0.3 to 0 eV": 0.27, "0 to 0.3 eV": 0.26, "0 to 1.5 eV": 0.35}, "shares_at_the_fermi_level_percent": {"Y 4d": 39, "Pd 4d": 27, "Sb 5p": 15, "Sb 5s": 4, "the rest": 16}, "states_at_the_fermi_level_per_eV_per_atom_of_its_element": {"Y 4d": 0.45, "Pd 4d": 0.15, "Sb 5s": 0.041, "Sb 5p": 0.17}}, "structure": {"cell": {"a": 6.773}, "sites": [["Y", "4a", 0, 0, 0], ["Pd", "8c", 0.25, 0.25, 0.25], ["Sb", "4b", 0.5, 0.5, 0.5]], "relaxed_in": "r²SCAN", "starting_structure": "a calculated one from the Materials Cloud three-dimensional crystals database, as copied in the data set Massive Atomic Diversity"}, "ground_state": {"method": "r²SCAN", "program": "our DFT code", "energy_above_hull_meV_per_atom": 120, "magnetic_order": "none"}, "notes_on_the_results": {"notes": ["Within 1.5 eV of the Fermi level the density of states, per eV and atom and averaged over about 0.1 eV, is highest (1.34) at −1.45 eV. It stays above half of that from −1.58 to −1.07 eV. Within 1.5 eV of the Fermi level it is lowest (0.23) at +0.35 eV."]}, "run_times": {"this_property": ["Our DFT code, r²SCAN single point with density of states (4 atoms, 9×9×9 k-mesh, 17×17×17 k-mesh for the density of states): 9 s on 4 vCPUs (AMD EPYC)."]}}